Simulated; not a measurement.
{"property": "hyperfine couplings of a paramagnetic defect, as ESR and ENDOR would see them", "host": "monoclinic HfO₂", "formula": "HfO2", "defect": "N on a site of O next to a vacancy of O", "symbol": "N_O–v_O", "charge": 0, "spin_S": "1/2", "lies_on": "site 1 of O's 2 kinds (4 Hf at a mean 2.20 Å in the crystal) and site 2 of O's 2 kinds (3 Hf at a mean 2.08 Å in the crystal)", "method": "Every coupling is calculated by DFT, and not measured, in the plane-wave PAW program VASP 6.6.1 (a patched build), with the tensors as in Szász, Hornos, Marsman and Gali (Phys. Rev. B 88, 075202). Each is under its method's name: the screened hybrid HSE06; DD-PBE0, an unscreened hybrid with a share of 1/ε∞ = 0.22 of exact exchange (with ε∞ from r²SCAN in our DFT code); the meta-GGA r²SCAN; or the GGA PBEsol. With less exact exchange a trapped carrier tends to spread further. The cell has 144 sites, on r²SCAN's lattice from our DFT code, with the Γ point alone, a cutoff of 400 eV and the PAW files Hf_sv, N and O. The starting structure and the spin came from an earlier search over sites, shapes and spins, in r²SCAN and HSE06 in our DFT code. HSE06 relaxed it at that spin, aiming at forces under 0.05 eV/Å. Each method was then made self-consistent at that one structure and spin, from HSE06's orbitals. The contact term includes VASP's perturbative term for the core's polarisation at N and O, which VASP finds with a GGA's potential in every method. It leaves out the frozen core's polarisation at Hf. No quadrupole coupling is given for Hf, as the field gradient there depends too much on the PAW file or on spin–orbit coupling. The calculation is scalar-relativistic, with no spin–orbit coupling, and so has no g shift and no orbital term. It has no vibrations either. Nuclear spins, moments and abundances are from EasySpin's table, after Stone (IAEA INDC(NDS)-0658 and 0650).", "lab_check": "Couplings of a host's own d metal, or of a guest like it, with spin in its d shell are hardly checked, and may be as poor as those of other transition metals. For transition-metal guests' own nuclei, the method missed its check against 28 measured couplings: HSE06's median error in a coupling's size was 39%, with 8 within 30%. DD-PBE0's was 39%, r²SCAN's 51% and PBEsol's 48%. Even the 16 d³ and d⁵ ions of V to Fe, which have little orbital moment, were all too small in size in HSE06, by 30 to 57%. The 5 d⁷ and d⁸ ions of Co, Ni and Cu, whose orbital term is left out, were all too large, by 15 to 216%. For nuclei other than transition-metal guests' own, the method passed its check against 73 measured couplings of 45 centres: HSE06's median error in a coupling's size was 7%, with 65 within 30%. DD-PBE0's was 7%, r²SCAN's 10% and PBEsol's 19%. HSE06's median error in 16 measured quadrupole couplings' sizes was 8%, and 58 of 71 centres had the point group of their source's model. Signs weren't checked, and many of the measured values were read from abstracts or from others' tables. Another 8 measured centres have no finished calculation.", "known_error": "In tests in HSE06 on a few centres, the largest coupling of the atom with the most spin changed by up to 7% in a cell twice as large (5 centres, in SiC, AlN, Si₃N₄ and HfO₂), by up to 3% with a higher cutoff and finer grids (9 centres), and by under 1% when relaxed further (10). In the first two of those tests, weaker couplings changed by up to 11% and 6%. All of those were at the Γ point. For five more centres in smaller cells of InGaZnO₄, In₂O₃ and ZnO, three of them at a mean-value point, the higher cutoff and finer grids changed none by over 4%. In narrower gaps the spin reaches further, and the errors are larger: for Se⁺ in Si, in PBEsol, 512 sites on a mesh changed the nearest Si's coupling by about 20%, and a weaker one by over a factor of two. Each PAW file was tested on a few small radicals or free ions, against all-electron X2C in PySCF in the same functional, with the coupling's operator by our own code. Each isotope below has VASP's error in a for the worst test with s-like spin, and for the worst with pure p or d spin, whose a comes from polarisation alone, where there was such a test. Those errors are percentages of the all-electron HSE06 value, and a positive one lies on the side away from zero. With p or d spin, much of r²SCAN's and PBEsol's difference from HSE06 in a is this error in the core's treatment, so b and the atoms' spins compare the functionals more fairly. The field gradients weren't tested in that way. Quadrupole couplings of B, Zn, Ga, Ge and In may be somewhat off. Searching 61 defects again, with three times the random moves, found a lower state at 7 of their 183 stable charges (4%).", "definitions": "Couplings are for H = S·A·I, with the state's whole spin S, and include the sign of the isotope's magnetic moment. The isotropic part a is the contact term. The axial part b is half of the dipolar principal value of largest size, so an axial tensor has a + 2b along its axis and a − b across it. At g = 2, 28.0 MHz splits a line by 1 mT. Vzz is the electric field gradient's principal value of largest size, and η is |Vxx − Vyy|/|Vzz|. In the methods other than HSE06, b and Vzz are from the principal values whose axes lie nearest to HSE06's. An atom's spin is the net spin, in electrons, of all the space that is nearer to it than to any other atom, so a vacancy's is shared among its neighbours. The parts by angular momentum are those within its PAW sphere, which misses much of a diffuse orbital and can take in some of a neighbour's. Places are in Å from the defect's middle. They and the axes are in the Cartesian frame of the primitive cell below. A small v is a vacancy.", "notes": ["Spin lies in the d shell of Hf. Except in high-spin d⁵ and octahedral d³, the missing orbital term can change its couplings by up to a factor of three, or even their sign."], "structure_in_HSE06": {"in_words": "One N lies on a 4-fold site of O, with 4 Hf at 2.08 to 2.20 Å and 2 O at 2.62 to 2.68 Å. A 3-fold site of O is empty, 2.34 Å from the N.", "atoms_as_element_x_y_z_spin": ["N 1.06 0.23 0.42 0.06", "Hf -0.29 -0.90 1.53 0.17", "Hf 0.19 1.34 -1.15 0.17", "Hf -2.86 -1.35 -0.70 0.29", "Hf 1.85 1.68 1.86 0.01", "Hf 2.26 -1.26 -0.67 0.00", "O -2.03 -1.94 1.12 0.05", "O -0.69 0.52 -2.90 0.04", "O 0.77 2.83 0.25 0.00", "O 1.71 0.18 -2.18 0.00", "O 0.81 0.16 3.14 0.00", "O 0.74 -2.48 0.30 0.01", "O -1.58 -2.74 -1.44 0.03", "O -1.63 2.30 -1.35 0.04", "O -1.51 0.61 2.18 0.03", "O -3.45 0.14 -2.09 0.01", "O -3.87 0.23 0.50 0.02"]}, "spin_on_all_atoms_by_element": {"HSE06": {"Hf": 0.66, "N": 0.06, "O": 0.28}, "DD-PBE0": {"Hf": 0.66, "N": 0.06, "O": 0.28}, "r²SCAN": {"Hf": 0.66, "N": 0.06, "O": 0.28}, "PBEsol": {"Hf": 0.65, "N": 0.06, "O": 0.29}}, "isotopes": {"¹⁴N": {"I": "1", "γ/2π_MHz/T": 3.078, "Q_barn": 0.02044, "natural_abundance_percent": 99.632, "tests_on_radicals": {"with s-like spin": {"all_electron_a_in_HSE06_MHz": 127, "VASP's_error_percent": {"HSE06": 2, "r²SCAN": 13, "PBEsol": 5}}, "with pure p spin": {"all_electron_a_in_HSE06_MHz": 26.2, "VASP's_error_percent": {"HSE06": 6, "r²SCAN": 67, "PBEsol": 22}}, "VASP's_error_in_b_in_HSE06_percent": 3}}, "¹⁷⁷Hf": {"I": "7/2", "γ/2π_MHz/T": 1.728, "Q_barn": 3.37, "natural_abundance_percent": 18.6, "tests_on_radicals": {"with pure d spin": "none", "with s-like spin": {"all_electron_a_in_HSE06_MHz": 511, "VASP's_error_percent": {"HSE06": 10, "r²SCAN": 10, "PBEsol": 12}}, "VASP's_error_in_b_in_HSE06_percent": -7}}, "¹⁷O": {"I": "5/2", "γ/2π_MHz/T": -5.774, "Q_barn": -0.0256, "natural_abundance_percent": 0.038, "tests_on_radicals": {"with s-like spin": {"all_electron_a_in_HSE06_MHz": -275, "VASP's_error_percent": {"HSE06": 3, "r²SCAN": 15, "PBEsol": 6}}, "with pure p spin": {"all_electron_a_in_HSE06_MHz": -58.8, "VASP's_error_percent": {"HSE06": 5, "r²SCAN": 69, "PBEsol": 19}}, "VASP's_error_in_b_in_HSE06_percent": 2}}}, "about_the_shells": "No symmetry was imposed on the runs. The approximate point group has those of the crystal's operations that keep the nearby atoms within 0.07 Å (0.2 Å in a flexible network, if its bonds match), and the main spins and their couplings within 15%, in HSE06 or on a mesh if one was run. Spins and tensors are averaged over it, since the supercell and its k-point often have less symmetry than the defect. Where they split like nuclei by more than that, the group found is too low. A shell is the nuclei of one element that lie about as far from the defect's middle and whose principal values match within about 5% of the largest, by symmetry or by chance. Its values are their mean, and its place, neighbours and axis are those of one of them. Only the defect's own atoms, those with the most spin and the most strongly coupled are given, and none that lies nearly as close to the defect's image in the next cell. The values are for one frozen structure, whose spin can be gathered on fewer atoms than ESR finds. A real centre that hops or tunnels between like distortions shows their average, and one on another of the host's sites may differ.", "approximate_point_group": "C1", "shells": [{"nucleus": "¹⁴N", "count": 1, "role": "the defect's own", "place_Å": "1.06 0.23 0.42", "from_the_nearest_atom_with_the_most_spin_Å": 4.38, "neighbours": "4 Hf at 2.08 to 2.20 Å", "spin_on_each_atom": {"HSE06": 0.06, "DD-PBE0": 0.06, "r²SCAN": 0.061, "PBEsol": 0.059}, "spin_in_its_sphere_in_HSE06": {"s": 0.001, "p": 0.017}, "isotropic_a_MHz": {"HSE06": 3.62, "DD-PBE0": 3.63, "r²SCAN": 5.45, "PBEsol": 3.06}, "core's_part_of_a_in_HSE06_MHz": -1.28, "axial_b_MHz": {"HSE06": 1.82, "DD-PBE0": 1.83, "r²SCAN": 1.95, "PBEsol": 1.64}, "principal_values_in_HSE06_MHz": [7.26, 1.9, 1.71], "axis_of_b_in_HSE06": "0.78 0.26 0.57", "quadrupole_coupling_eQVzz/h_MHz": {"HSE06": 0.7, "DD-PBE0": 0.7, "r²SCAN": 0.76, "PBEsol": 0.69}, "η_in_HSE06": 0.99}, {"nucleus": "¹⁷⁷Hf", "count": 1, "role": "the one with the most spin in HSE06", "place_Å": "-2.86 -1.35 -0.70", "neighbours": "6 O at 2.03 to 2.23 Å", "spin_on_each_atom": {"HSE06": 0.288, "DD-PBE0": 0.286, "r²SCAN": 0.287, "PBEsol": 0.271}, "spin_in_its_sphere_in_HSE06": {"s": 0.005, "p": 0.009, "d": 0.114}, "isotropic_a_MHz": {"HSE06": 177, "DD-PBE0": 177, "r²SCAN": 181, "PBEsol": 180}, "axial_b_MHz": {"HSE06": 13.5, "DD-PBE0": 13.7, "r²SCAN": 12.9, "PBEsol": 13.5}, "principal_values_in_HSE06_MHz": [204, 166, 161], "axis_of_b_in_HSE06": "0.78 0.63 0.01"}, {"nucleus": "¹⁷⁷Hf", "count": 1, "place_Å": "0.19 1.34 -1.15", "from_the_nearest_atom_with_the_most_spin_Å": 4.1, "neighbours": "5 O at 2.07 to 2.17 Å and 1 N at 2.12 Å", "spin_on_each_atom": {"HSE06": 0.171, "DD-PBE0": 0.171, "r²SCAN": 0.17, "PBEsol": 0.17}, "spin_in_its_sphere_in_HSE06": {"s": 0.002, "p": 0.004, "d": 0.063}, "isotropic_a_MHz": {"HSE06": 63.8, "DD-PBE0": 65.0, "r²SCAN": 66.5, "PBEsol": 77.8}, "axial_b_MHz": {"HSE06": 6.36, "DD-PBE0": 6.47, "r²SCAN": 5.99, "PBEsol": 6.77}, "principal_values_in_HSE06_MHz": [76.5, 59.7, 55.2], "axis_of_b_in_HSE06": "0.74 0.61 -0.28"}, {"nucleus": "¹⁷⁷Hf", "count": 1, "place_Å": "-0.29 -0.90 1.53", "from_the_nearest_atom_with_the_most_spin_Å": 3.44, "neighbours": "5 O at 2.05 to 2.25 Å and 1 N at 2.08 Å", "spin_on_each_atom": {"HSE06": 0.172, "DD-PBE0": 0.171, "r²SCAN": 0.168, "PBEsol": 0.167}, "spin_in_its_sphere_in_HSE06": {"s": 0.001, "p": 0.004, "d": 0.077}, "isotropic_a_MHz": {"HSE06": 37.0, "DD-PBE0": 37.5, "r²SCAN": 38.1, "PBEsol": 46.0}, "axial_b_MHz": {"HSE06": 7.33, "DD-PBE0": 7.42, "r²SCAN": 6.91, "PBEsol": 7.58}, "principal_values_in_HSE06_MHz": [51.7, 31.8, 27.5], "axis_of_b_in_HSE06": "0.42 -0.30 0.86"}, {"nucleus": "¹⁷⁷Hf", "count": 1, "place_Å": "1.85 1.68 1.86", "from_the_nearest_atom_with_the_most_spin_Å": 6.16, "neighbours": "6 O at 2.06 to 2.25 Å and 1 N at 2.19 Å", "spin_on_each_atom": {"HSE06": 0.008, "DD-PBE0": 0.008, "r²SCAN": 0.009, "PBEsol": 0.01}, "spin_in_its_sphere_in_HSE06": {"s": 0.001, "d": 0.006}, "isotropic_a_MHz": {"HSE06": 18.9, "DD-PBE0": 19.3, "r²SCAN": 19.6, "PBEsol": 21.0}, "axial_b_MHz": {"HSE06": 0.85, "DD-PBE0": 0.87, "r²SCAN": 0.89, "PBEsol": 0.92}, "principal_values_in_HSE06_MHz": [20.6, 18.4, 17.8], "axis_of_b_in_HSE06": "-0.01 0.73 0.68"}, {"nucleus": "¹⁷⁷Hf", "count": 1, "place_Å": "-3.20 -3.46 1.91", "from_the_nearest_atom_with_the_most_spin_Å": 3.37, "neighbours": "7 O at 2.05 to 2.25 Å", "spin_on_each_atom": {"HSE06": 0.005, "DD-PBE0": 0.005, "r²SCAN": 0.006, "PBEsol": 0.006}, "spin_in_its_sphere_in_HSE06": {"d": 0.005}, "isotropic_a_MHz": {"HSE06": 17.2, "DD-PBE0": 17.5, "r²SCAN": 17.3, "PBEsol": 19.1}, "axial_b_MHz": {"HSE06": 0.43, "DD-PBE0": 0.44, "r²SCAN": 0.43, "PBEsol": 0.45}, "principal_values_in_HSE06_MHz": [18.1, 17.1, 16.5], "axis_of_b_in_HSE06": "0.23 0.91 -0.33"}, {"nucleus": "¹⁷O", "count": 1, "place_Å": "-0.69 0.52 -2.90", "from_the_nearest_atom_with_the_most_spin_Å": 3.62, "neighbours": "3 Hf at 2.05 to 2.12 Å", "spin_on_each_atom": {"HSE06": 0.044, "DD-PBE0": 0.044, "r²SCAN": 0.043, "PBEsol": 0.043}, "spin_in_its_sphere_in_HSE06": {"s": 0.001, "p": 0.013}, "isotropic_a_MHz": {"HSE06": -11.0, "DD-PBE0": -11.0, "r²SCAN": -13.0, "PBEsol": -10.0}, "core's_part_of_a_in_HSE06_MHz": 2.21, "axial_b_MHz": {"HSE06": -3.03, "DD-PBE0": -3.05, "r²SCAN": -3.36, "PBEsol": -2.7}, "principal_values_in_HSE06_MHz": [-17.1, -8.07, -7.88], "axis_of_b_in_HSE06": "-0.37 -0.63 0.68", "quadrupole_coupling_eQVzz/h_MHz": {"HSE06": 0.79, "DD-PBE0": 0.78, "r²SCAN": 0.8, "PBEsol": 0.73}, "η_in_HSE06": 0.61}, {"nucleus": "¹⁷O", "count": 1, "place_Å": "1.20 2.82 -2.34", "from_the_nearest_atom_with_the_most_spin_Å": 6.05, "neighbours": "4 Hf at 2.15 to 2.28 Å", "spin_on_each_atom": {"HSE06": 0.007, "DD-PBE0": 0.008, "r²SCAN": 0.008, "PBEsol": 0.009}, "spin_in_its_sphere_in_HSE06": {"s": 0.001, "p": 0.004}, "isotropic_a_MHz": {"HSE06": -9.48, "DD-PBE0": -9.57, "r²SCAN": -10.3, "PBEsol": -11.1}, "core's_part_of_a_in_HSE06_MHz": 0.6, "axial_b_MHz": {"HSE06": -1.03, "DD-PBE0": -1.05, "r²SCAN": -1.14, "PBEsol": -1.14}, "principal_values_in_HSE06_MHz": [-11.5, -8.45, -8.45], "axis_of_b_in_HSE06": "0.28 0.75 -0.60", "quadrupole_coupling_eQVzz/h_MHz": {"HSE06": -0.98, "DD-PBE0": -0.97, "r²SCAN": -0.94, "PBEsol": -0.92}, "η_in_HSE06": 0.5}], "agreement_between_methods": {"about": "Each is against HSE06. The overlap is 1 − Σ|s − s′|/Σ(|s| + |s′|) over all atoms, and is 1 where their spins are the same. The counts and the mean are over the shells above that have a principal value of 5 MHz or more in HSE06, and the mean is of the changes' sizes, in the principal value whose axis lies nearest to that of HSE06's largest. DD-PBE0 has nearly HSE06's share of exact exchange in this host, so their agreement is little test.", "DD-PBE0": {"overlap_of_the_atoms'_spins": 1.0, "shells_with_the_same_sign_of_a": "8 of 8", "same_strongest_shell": true, "mean_change_in_the_largest_principal_value_percent": 1}, "r²SCAN": {"overlap_of_the_atoms'_spins": 0.99, "shells_with_the_same_sign_of_a": "8 of 8", "same_strongest_shell": true, "mean_change_in_the_largest_principal_value_percent": 8}, "PBEsol": {"overlap_of_the_atoms'_spins": 0.97, "shells_with_the_same_sign_of_a": "8 of 8", "same_strongest_shell": true, "mean_change_in_the_largest_principal_value_percent": 12}}, "host_crystal": {"space_group": "P2_1/c", "primitive_cell_Å": ["5.1136 0.0000 -0.0068", "0.0000 5.1816 0.0000", "-0.8647 0.0000 5.2237"], "supercell_matrix": [[-1, 2, -1], [1, 2, 1], [2, -1, -1]], "nearest_image_Å": 12.4}, "run_times": ["a rough start in PBEsol or PBEsol+U, an HSE06 relaxation, and the couplings in HSE06 and then in the three other methods, in VASP (143 atoms): 6,188 s on 16 vCPUs (AMD EPYC)."]}